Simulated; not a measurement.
{"film": "amorphous Ga–Zn oxide (Ga:Zn = 1:2)", "defect": "one H in an oxygen vacancy", "method": "Plane-wave PAW DFT in VASP 6.6.1, with the potentials In_d, Ga_d_GW, Zn, O and H, at 450 eV, in a periodic amorphous cell of about 72 metal atoms, made self-consistent at the one k-point (¼, ¼, ¼). Each run begins with a rough one in PBEsol, which in a charged cell gives a BRMIX warning, as it starts from neutral atoms. Every run is a single point at a structure that r²SCAN relaxed in our DFT code, in a cell that a learned potential had quenched. A defect's structure is a minimum from a search about one site. It needn't be the lowest there, nor its charge the stable one. The cell has one defect for about 100 O, and a uniform background cancels any charge. Its O are matched to the perfect film's by the least movement, which also names any vacant site, and a distance from the defect is from the nearest of that site and its H. r²SCAN and LAK are meta-GGAs, and HSE06 is a screened hybrid. A quadrupole coupling, as NMR sees it, is C_Q = eQV_zz/h, where V_zz is the largest principal value in size of the electric field gradient at the nucleus, with the atoms at rest and no spin. η is that tensor's asymmetry, from 0 to 1, and near 1 the sign of C_Q means little. Q is 2.85783 for ²H, −25.58 for ¹⁷O, 772 for ¹¹⁵In, 107 for ⁷¹Ga and 122 for ⁶⁷Zn, in mb (Pyykkö, Mol. Phys. 116, 1328, 2018), the last good to 8%. The cores are frozen, so their polarisation is left out. The atoms described are any H, any hydroxyl's O, the nearest metal to any H on metal and, where electrons are trapped, the nearby metal or pair of metals whose spheres gain most s electrons in r²SCAN. Beside an H, those must also match the metals that hold the electrons in our DFT code. If that leaves no O or no metal, the most changed one is added, which is that within 4 Å whose 1s level the defect moves most, up or down. In, Ga and Zn count as bonded to O within 2.65, 2.35 and 2.5 Å, and to H within 2.45, 2.2 and 2.25, and H to O within 1.3.", "film's_making": "The film is modelled by 7 cubic, periodic and stoichiometric cells of 156 atoms, with no surface and no hydrogen of their own. A learned potential cooled each from a melt, at 30 K/ps from 1,900 to 700 K, at no pressure. Most compositions were cooled more slowly, but those like this one then tend to crystallise. 1 more of this film's cells was dropped for beginning to crystallise. r²SCAN relaxed the cells to zero pressure, though a cube keeps a shear stress of about 1 GPa, and aged them: it put a vacancy (neutral, and +2) or a proton at each O, or a hydride beside each metal atom, relaxed, undid that and relaxed again, and kept any form that was over 0.04 eV lower with no O–O or metal–metal bond. A wider search can still find lower ones. A sputtered or ALD film isn't made so, and its structure may differ.", "known_errors": "Against PySCF's r²SCAN with all electrons in 11 small molecules, the gradients at In, Ga and Zn were on average 10 to 12% too small with the usual potentials, and 2 to 4% with semicore ones, which free the next s and p shells. With either they were about 4% too small at O, and 3% too large at H. In four cells of amorphous InGaZnO₄, semicore potentials raised In's by 10%, Ga's by 9% and Zn's by 4%. No value here is corrected for that. In five defects' cells with the usual potentials, a cutoff of 600 eV or four k-points moved an element's in r²SCAN by under 1% on average. No larger cell was tried, and no second code has repeated a film.", "lab_check": "Against seven measured couplings of Zn, Ga and O in crystalline oxides and hydroxides, r²SCAN's median miss was 20%, which misses our bar of 15%, LAK's 20% and HSE06's 18%. r²SCAN's were 20 to 26% too small at three Ga, 43% at the one Zn, and up to 17% too large at three O. With semicore potentials, which we tried afterwards, its median miss was 18%. We found none at In or H, or in a film.", "series": "Quadrupole couplings: single H atoms in oxygen vacancies in amorphous Ga–Zn oxide (Ga:Zn = 1:2)", "cell": {"name": "cell 3, site 113", "atoms_with_no_defect": "Ga24 Zn48 O84", "side_Å": 12.61, "film's_density_g/cm³": 5.14}, "charge": "−1", "hydrogen_is": "H on metal", "metals_about_the_vacant_site_in_the_perfect_film": "GaZn3", "atoms_within_4_Å_of_the_defect_or_described_below,_by_their_numbers_in_this_cell,_xyz_in_Å": "the vacant site: 0.34 -0.49 0.52; H 155: 0.00 0.00 0.00; Ga 0: -0.14 1.25 -0.89; Zn 54: 0.37 -0.43 2.28; Zn 30: 1.75 -1.75 0.55; Zn 36: -0.75 -2.02 0.88; O 129: -1.81 0.86 -1.78; O 91: 1.39 1.28 -1.94; O 102: -1.05 0.95 2.40; O 82: -0.33 2.81 0.08; O 108: -1.65 -2.15 -0.86; O 138: 1.67 -2.44 -1.27; O 118: 3.32 -0.62 0.38; O 134: 1.56 1.79 2.07; Ga 12: -1.84 -0.96 -2.27; Ga 19: -0.15 2.45 1.89; Zn 63: 2.99 0.67 -0.95; O 125: -2.39 -1.61 2.00; O 106: -0.32 -1.27 -3.29; O 83: 2.45 -2.96 1.99; Zn 60: 0.07 -2.92 -2.11; O 145: 0.75 -0.93 4.05; Ga 22: -2.66 0.10 2.59; Zn 25: 0.77 -3.97 2.09; O 139: -1.13 -3.96 1.47; Zn 29: 1.37 0.06 -3.74", "about_this_form": ["Its H is bonded as at charge +1, and metals nearby trap the two further electrons. Except in Ga-rich films with no In, such forms nearly always lie over their site's form at +1 in HSE06, even with the Fermi level at the conduction edge."], "nuclei": [{"nucleus": "²H of atom 155", "is": "an H on metal", "neighbours_(and_how_many_O_each_metal_has)": "Ga at 1.54 Å (3 O); nearest O at 2.68 and 2.71 Å", "C_Q_MHz": {"r²SCAN": 0.08, "LAK": 0.083, "HSE06": 0.081}, "η": {"r²SCAN": 0.04, "LAK": 0.04, "HSE06": 0.04}}, {"nucleus": "¹⁷O of atom 83", "is": "the most changed O within 4 Å", "neighbours_(and_how_many_O_each_metal_has)": "Zn at 1.90 Å (4 O), Zn at 1.96 Å (4 O), Zn at 2.01 Å (3 O), Zn at 2.06 Å (5 O)", "from_the_defect_Å": 3.57, "in_the_perfect_film": "Zn at 1.94 Å (4 O), Zn at 1.95 Å (4 O), Zn at 1.96 Å (4 O), Zn at 2.10 Å (5 O)", "moved_from_there_Å": 0.25, "in_the_perfect_film_in_r²SCAN": {"C_Q_MHz": -2.02, "η": 0.52}, "C_Q_MHz": {"r²SCAN": -1.68, "LAK": -1.6, "HSE06": -1.72}, "η": {"r²SCAN": 0.67, "LAK": 0.66, "HSE06": 0.68}}, {"nucleus": "⁷¹Ga of atom 0", "is": "the nearest metal to an H on metal", "neighbours": "O at 1.85, 1.86 and 1.93 Å; H at 1.54 Å; nearest metal Ga at 3.03 Å", "from_the_defect_Å": 1.54, "in_the_perfect_film": "O at 1.84, 1.84, 1.91 and 1.92 Å; nearest metal Ga at 3.09 Å", "moved_from_there_Å": 0.38, "in_the_perfect_film_in_r²SCAN": {"C_Q_MHz": 13.0, "η": 0.72}, "C_Q_MHz": {"r²SCAN": -21.4, "LAK": -21.5, "HSE06": -21.9}, "η": {"r²SCAN": 0.85, "LAK": 0.86, "HSE06": 0.87}}, {"nucleus": "⁶⁷Zn of atom 36", "is": "a metal with a share of the trapped electrons", "neighbours": "O at 1.96, 2.03 and 2.06 Å; nearest metal Zn at 2.40 Å", "from_the_defect_Å": 1.92, "in_the_perfect_film": "O at 1.92, 1.93, 1.99 and 2.05 Å; nearest metal Zn at 2.78 Å", "moved_from_there_Å": 0.31, "s_electrons_gained_in_r²SCAN": 0.09, "in_the_perfect_film_in_r²SCAN": {"C_Q_MHz": 24.3, "η": 0.53}, "C_Q_MHz": {"r²SCAN": -18.0, "LAK": -19.0, "HSE06": -19.6}, "η": {"r²SCAN": 0.76, "LAK": 0.74, "HSE06": 0.72}}, {"nucleus": "⁶⁷Zn of atom 54", "is": "a metal with a share of the trapped electrons", "neighbours": "O at 1.88 and 1.99 Å; nearest metal Zn at 2.40 Å", "from_the_defect_Å": 1.77, "in_the_perfect_film": "O at 1.84, 1.96, 1.97 and 2.17 Å; nearest metal Ga at 2.71 Å", "moved_from_there_Å": 0.47, "s_electrons_gained_in_r²SCAN": 0.07, "in_the_perfect_film_in_r²SCAN": {"C_Q_MHz": -28.3, "η": 0.87}, "C_Q_MHz": {"r²SCAN": 38.9, "LAK": 40.0, "HSE06": 40.2}, "η": {"r²SCAN": 0.35, "LAK": 0.35, "HSE06": 0.37}}], "other_atoms_within_4_Å": {"columns": "the atom (and its neighbours), its distance from the defect in Å, C_Q in MHz in the perfect film in r²SCAN, the same here in r²SCAN, LAK and HSE06, and η here in r²SCAN", "rows": ["Zn 30 (3 O, was 4 O) 1.89 18.3 14.9 15.2 15.6 0.49", "O 129 (Ga3) 2.68 5.85 5.64 5.21 5.88 0.24", "O 91 (GaZn3) 2.71 2.93 -2.46 -2.41 -2.54 0.83", "O 102 (Ga2Zn) 2.75 -5.17 5.39 5.00 5.57 0.84", "O 82 (Ga2Zn) 2.83 5.61 4.94 4.63 5.12 0.42", "O 108 (GaZn3) 2.84 -3.41 3.41 3.19 3.53 0.89", "O 138 (GaZn2) 2.96 5.24 5.02 4.58 5.22 0.44", "O 118 (Zn3) 2.98 4.12 4.54 4.25 4.69 0.77", "O 134 (GaZn2, was GaZn3) 3.02 4.88 4.38 4.03 4.58 0.55", "Ga 12 (4 O) 3.07 -9.5 7.0 7.1 7.4 0.94", "Ga 19 (4 O) 3.10 12.0 -6.7 -6.8 -7.1 0.73", "Zn 63 (4 O) 3.21 -25.5 -30.2 -30.7 -31.6 0.80", "O 125 (GaZn2) 3.31 4.33 -3.53 -3.27 -3.75 0.72", "O 106 (GaZn3) 3.54 -2.52 -2.33 -2.15 -2.49 0.71", "Zn 60 (4 O) 3.59 37.8 -34.8 35.1 -36.4 1.00", "O 145 (GaZn2) 3.59 4.29 3.72 3.44 3.87 0.94", "Ga 22 (4 O) 3.70 -13.4 -13.0 -13.1 -13.7 0.98", "Zn 25 (4 O) 3.84 -15.6 -16.2 -16.6 -17.1 0.51", "O 139 (Zn4) 3.89 2.91 2.35 2.15 2.45 0.67", "Zn 29 (5 O) 3.98 21.1 18.9 19.5 19.2 0.31"]}, "run_times": ["r²SCAN ground state, with core levels and field gradients, in VASP, 2 runs (156 atoms): 386 to 485 s each on 16 vCPUs (AMD EPYC, Intel Xeon).", "LAK ground state, with core levels and field gradients, in VASP (156 atoms): 479 s on 16 vCPUs (Intel Xeon).", "HSE06 ground state, with core levels and field gradients, in VASP (156 atoms): 2,928 s on 16 vCPUs (AMD EPYC)."]}